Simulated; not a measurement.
{"formula": "ScRhSi2", "space_group": "Pnma", "property": "Seebeck coefficient against doping and temperature", "of": {"carriers": "holes"}, "method": {"name": "Boltzmann equation at a constant relaxation time, on r²SCAN's bands with spin–orbit coupling", "program": "The DFT code and BoltzTraP2 26.3.1", "known_error": "In our tests on six undoped semimetals at 300 K, it had the wrong sign in four, and missed the measured coefficients by 9 to 177 μV/K. In later tests with the DFT code on ScAs and WSi₂, whose bands overlap by over 1 eV, it had the right signs, and missed their small coefficients by up to 7 μV/K. Our only test on a doped crystal whose bands overlap by over 0.1 eV in r²SCAN was Cu₃SbSe₄, which is really a semiconductor, and there it missed measured coefficients by up to 340 μV/K. Our checks add no k-points between the lines that a note describes, so a value can occasionally be off by several times what they show, above all where many bands cross near an edge, as in a supercell."}, "notes": ["Each mass is that of one parabolic band with as many holes and the same conductivity or Seebeck coefficient. Those are of the holes alone, and count the undoped crystal's own among them.", "The values without an axis are for grains of all orientations side by side.", "While one sign of carrier conducts, the coefficient depends on how the relaxation time changes with energy, and not on its length. The second set of values has scattering in proportion to the density of states, which in doped crystals missed measurements by more, nearly always falling short, and sometimes had the wrong sign. Among undoped semimetals it had the measured sign in CoSi, NbP, NbAs, TaAs and ScAs, but on r²SCAN's bands not in Fe₂VAl.", "Doping only moves the Fermi level in the static crystal's bands, which is crude at 10²¹ per cm³. Phonon drag and polarons are left out, and whether the crystal can be so doped or so heated isn't calculated."], "caution": "Some of these results are doubtful; see the notes after them.", "values": {"net_doping_per_cm3": [1e+18, 1e+19, 1e+20, 1e+21], "seebeck_coefficient_microvolt_per_K": {"300 K": [2, 2, 2, 0], "600 K": [6, 6, 6, 5], "900 K": [9, 9, 9, 9]}, "seebeck_coefficient_with_scattering_by_density_of_states_microvolt_per_K": {"300 K": [-4, -4, -4, 18], "600 K": [12, 12, 12, 14], "900 K": [18, 18, 18, 10]}, "seebeck_coefficient_by_axis_microvolt_per_K": {"a": {"300 K": [-3, -4, -5, -14], "600 K": [-2, -2, -4, -11], "900 K": [2, 2, 1, -5]}, "b": {"300 K": [5, 5, 5, 6], "600 K": [11, 11, 11, 12], "900 K": [14, 14, 14, 15]}, "c": {"300 K": [2, 2, 2, -2], "600 K": [-2, -2, -1, -1], "900 K": [-4, -4, -4, 2]}}, "conductivity_over_relaxation_time_1e18_per_ohm_m_s": {"300 K": [120, 120, 120, 120], "600 K": [120, 120, 120, 130], "900 K": [120, 120, 120, 130]}, "conductivity_over_relaxation_time_by_axis_1e18_per_ohm_m_s": {"a": {"300 K": [100, 100, 100, 89], "600 K": [96, 96, 96, 90], "900 K": [92, 92, 92, 90]}, "b": {"300 K": [240, 240, 240, 260], "600 K": [240, 240, 240, 260], "900 K": [240, 240, 240, 260]}, "c": {"300 K": [30, 30, 30, 30], "600 K": [30, 30, 30, 30], "900 K": [30, 30, 30, 30]}}, "undoped_seebeck_coefficient_microvolt_per_K": {"300 K": 2, "600 K": 6, "900 K": 9}, "undoped_seebeck_coefficient_with_scattering_by_density_of_states_microvolt_per_K": {"300 K": -4, "600 K": 12, "900 K": 18}, "undoped_seebeck_coefficient_by_axis_microvolt_per_K": {"a": {"300 K": -3, "600 K": -2, "900 K": 2}, "b": {"300 K": 5, "600 K": 11, "900 K": 14}, "c": {"300 K": 2, "600 K": -2, "900 K": -4}}, "undoped_conductivity_over_relaxation_time_1e18_per_ohm_m_s": {"300 K": 120, "600 K": 120, "900 K": 120}, "undoped_conductivity_over_relaxation_time_by_axis_1e18_per_ohm_m_s": {"a": {"300 K": 100, "600 K": 96, "900 K": 92}, "b": {"300 K": 240, "600 K": 240, "900 K": 240}, "c": {"300 K": 30, "600 K": 30, "900 K": 30}}, "undoped_carriers_of_each_sign_per_cm3": {"300 K": 8.4e+20, "600 K": 8.8e+20, "900 K": 9.8e+20}, "fermi_level_below_the_valence_band_top_eV": {"300 K": [0.27, 0.27, 0.27, 0.35], "600 K": [0.27, 0.27, 0.27, 0.36], "900 K": [0.27, 0.27, 0.28, 0.36]}, "conductivity_mass_in_electron_masses": {"300 K": [0.33, 0.33, 0.33, 0.38], "600 K": [0.35, 0.35, 0.35, 0.41], "900 K": [0.39, 0.39, 0.39, 0.45]}, "seebeck_mass_in_electron_masses": {"300 K": [0.87, 0.87, 0.86, 0.82], "600 K": [0.9, 0.9, 0.89, 0.81], "900 K": [0.89, 0.89, 0.88, 0.81]}, "highest_power_factor_over_relaxation_time_1e10_W_per_m_K2_s": {"300 K": null, "600 K": 0.51, "900 K": 1.1}, "doping_at_that_power_factor_per_cm3": {"300 K": null, "600 K": 1e+17, "900 K": 1e+21}, "seebeck_coefficient_at_that_power_factor_microvolt_per_K": {"300 K": null, "600 K": 6, "900 K": 9}, "overlap_of_these_bands_eV": 0.54}, "structure": {"cell": {"a": 6.308, "b": 4.025, "c": 9.52}, "sites": [["Sc", "4c", 0.239, 0.25, 0.3179], ["Rh", "4c", 0.0838, 0.25, 0.5991], ["Si", "4c", 0.2324, 0.25, 0.0284], ["Si", "4c", 0.4556, 0.25, 0.6579]], "relaxed_in": "r²SCAN", "starting_structure": "a measured one from the Crystallography Open Database"}, "ground_state": {"method": "r²SCAN", "program": "dft", "energy_above_hull_meV_per_atom": 0, "magnetic_order": "none"}, "notes_on_the_results": {"notes": ["The undoped crystal's own electrons and holes change the coefficient by 10 μV/K or more up to 10²¹ per cm³ at 300 K, up to 10²¹ at 600 K and up to 10²¹ at 900 K, and the second set's often at heavier doping and lower temperature too. Those values hang on the overlap, and on giving electrons and holes the same relaxation time. HSE06 gives these bands no gap.", "The bands have an overlap of 0.54 eV, against an overlap of 0.56 eV without spin–orbit coupling. A narrow gap or an overlap can change much with the method, and these results with it.", "Within 0.3 eV of their top, the valence bands have maxima at a point near k = (0, 0.12, 0.44) (2 valleys) and at a point near k = (0, 0.2, 0) (2 valleys, 0.02 eV lower). Here k is in the reciprocal axes of the conventional cell. Valleys with a barrier of under 15 meV between them count as one. Where two bands cross, the interpolation can make the crossing look like a valley.", "The sums count the calculated bands' states within 1.2 eV of the band edges, with BoltzTraP2's limit on the Fermi function's argument (fd._FD_XMAX) set to 60. For the second set, our script finds the mean squared velocity at each energy in bins of 0.005 meV, on up to eight randomly shifted k-meshes.", "BoltzTraP2 interpolated the bands from 1,559 k-points that symmetry leaves distinct, and misses further points near the edges by about 3 meV. The crystal's lattice planes lie up to 9.5 Å apart, so each k-point near a band edge was put on a line of 12 across the zone, at right angles to those planes. As a check, the sums were repeated with lines of half as many, and with a Fourier series that is smoother from one line to the next, and on a coarser mesh of the interpolated bands, each time with other random shifts. That changes the given tables of Seebeck coefficients and conductivities by 2% or less, with a coefficient's size taken as at least 86 μV/K and at most 500. Any that it changes by over 5%, or doesn't give, is null, as is an axis's coefficient wherever its conductivity is. So is any mass or power factor that rests on one, or itself changes by over 10%, or whose best doping isn't settled.", "If the real crystal has a gap, even HSE06 may leave it too narrow or closed, since the structure was relaxed without one, which can move the bonds that set it.", "The undoped values hang on the overlap, and the coefficient above all on the assumption that electrons and holes have the same relaxation time. At 300 K the two sets disagree even in its sign, so the bands alone don't settle it.", "The highest power factor is sought among the dopings of 10¹⁷ to 10²¹ per cm³ that give the coefficient the carriers' own sign, and leave the Fermi level within 0.5 eV of the overlap. At 600 and 900 K it is still rising at one of those limits. At 600 and 900 K its coefficient is under 100 μV/K in size, so the carriers' own conduction of heat would leave a poor thermoelectric."]}, "run_times": {"this_property": ["r²SCAN+SOC single point with band energies, 10 runs (16 atoms, 210 k-points): from 37 s (bands at 40 k-points) to 11 min (bands at 220 k-points) on 16 vCPUs, summing to 26 min.", "BoltzTraP2, band interpolation and Boltzmann transport, 4 runs (16 atoms, 16 bands): from 37 s to 74 s (both of those: 1,559 irreducible k-points) on 4 vCPUs (AMD EPYC), summing to 3.5 min.", "BoltzTraP2, band interpolation and search for valleys (16 atoms, 16 bands, 684 irreducible k-points): 13 s on 4 vCPUs (AMD EPYC).", "Together these used 7.2 vCPU-hours."]}}